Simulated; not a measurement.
{"material": "amorphous SiO₂/largely crystalline HfO₂ with an oxide layer of 75% Y and 25% Ge", "family": "dipole layers between amorphous silica and largely crystalline hafnia", "design": {"dopant": "Y", "codopant": "Ge", "share": 25}, "added_cations_1e14_per_cm2": {"Ge": 1.81, "Y": 5.44}, "method": "Learned potentials made this structure. NEP89 quenched the two films, and PET-MAD relaxed them, and then, with every mass set to 25 u, melted the middle of the stack at 5000 K, held it at 3200 K for 4.5 ps, cooled it to 1400 K in 9 ps and then to 100 K, and relaxed it. r²SCAN at 500 eV (PAW, Γ point, dipole correction) then relaxed it for up to 12 steps, towards 0.12 eV/Å. Atoms tagged 0 stayed where the potentials put them, and those tagged 2 moved as one body. The undoped stacks' and crystalline oxides' values were calculated beforehand in the DFT code, with the same PAW files. A threshold shift is the vacuum step of a blank, which is the same stack with a layer of HfO₂, less this stack's.", "check_against_measurements": "This method missed its check: for six elements, differences between mean shifts were 0.32 V off, where 0.25 was allowed and predicting no change gives 0.44. That supports a large change's direction, and not its size. The other quantities are unchecked. No measured shift was compared for Ge. Measured with Y alone, in other stacks: −0.14 V for 0.1 nm of its oxide, and −0.22 V for 0.7 nm (Zheng et al., IEEE Transactions on Electron Devices, 2022).", "limits": "There is no silicon channel, gate metal or fixed charge, and the layer was put at the interface by hand. The potentials have no explicit long-range electrostatics. PET-MAD's energies favour large dipoles more than r²SCAN's do, so it probably exaggerates differences between layers. The slab's free faces can set its gap. The melt's height is fixed by an assumed volume for each oxide, which the added thickness mostly repeats.", "note": "This is one small glass. Its step scatters from glass to glass by 0.6 to 1.2 V, depending on the layer, so only the mean of many is a prediction. A state's shares are as the DFT code divides it among the atoms, and another division would give other shares.", "zero_of_the_shifts": "The blank only adds HfO₂ to HfO₂, which should shift nothing, yet its vacuum step lies 0.26 ± 0.05 V from that of the stack with no layer, for an unknown cause. So the zero of these shifts is unsure by about that much, and those from the blank were mostly more negative than the measured ones.", "threshold_shift_of_all_cells_V": {"mean": -0.322, "standard_error": 0.075, "cells": 128, "mean_from_the_stack_with_no_layer": -0.057}, "r2SCAN": {"vacuum_step_hafnia_less_silica_eV": -1.061, "slab_gap_eV": 4.548, "highest_filled_state_shares": {"O": 0.96, "Si": 0.0, "Hf": 0.04, "Y": 0.0, "Ge": 0.0}, "lowest_empty_state_shares": {"O": 0.41, "Si": 0.0, "Hf": 0.57, "Y": 0.01, "Ge": 0.0}, "threshold_shift_V": -0.561, "largest_force_left_eV_per_angstrom": 0.113, "dopants": {"Ge": {"effective_coordination_number": 3.78, "oxygen_bond_angstrom": 1.753, "share_of_its_oxygens_on_Si": 0.38, "share_of_its_oxygens_on_Hf": 0.25}, "Y": {"effective_coordination_number": 5.28, "oxygen_bond_angstrom": 2.251, "share_of_its_oxygens_on_Si": 0.57, "share_of_its_oxygens_on_Hf": 0.5}}, "Si_O_Si_bridges": 39, "oxygens_on_one_Si": 18, "O_O_bonds": 0}, "structure_from_the_learned_potentials": {"cell_angstrom": [10.5, 10.5, 29.0], "elements": "O Si O Si O O O Si Si Si Si O O O O O O O Si O O O O O O O O Si Si O O O Si Si Si Si O O O O O Si O Si Si O O Si O O O Si Si Si O O Si O O O O O O O O O O Si Si O O Si O O O O Hf O Hf O Hf O O O O O O O Hf O O O O Hf O Hf Hf Hf Hf Hf O O O O O O O O Hf Hf O O O O O O O O Hf Hf O O Hf O Hf O O Hf O Hf O Hf O O Hf O Hf O Hf Hf O Hf O O O O Y O O O Y Y Y Y O O O O Y O Ge O O O Ge", "tags": "111000110111011110001100110111010010110011110001111000000001000001000001122112111111121221121221221122221211112111222112122222222112112122121122111111111111111111111", "positions_angstrom": [[8.142, 4.02, 11.88], [4.302, 3.441, 13.211], [7.943, 4.74, 17.65], [8.991, 2.382, 6.472], [5.299, 9.043, 7.371], [9.316, 6.219, 5.386], [4.014, 9.394, 15.478], [0.37, 0.825, 16.091], [4.609, 7.704, 7.954], [1.839, 4.622, 11.567], [5.921, 4.612, 15.51], [1.35, 0.07, 10.282], [9.418, 9.768, 7.734], [1.433, 10.102, 16.158], [6.89, 5.568, 9.648], [1.807, 6.118, 12.123], [4.31, 5.193, 9.716], [3.86, 3.095, 8.26], [1.38, 1.75, 6.831], [6.755, 5.609, 5.379], [2.921, 3.857, 12.536], [4.931, 7.63, 9.543], [10.026, 8.776, 5.385], [5.055, 3.831, 6.12], [6.166, 3.121, 16.126], [6.977, 2.09, 10.383], [8.08, 2.36, 7.826], [5.494, 6.21, 10.221], [9.477, 4.938, 11.63], [9.948, 0.059, 12.146], [10.437, 7.407, 7.584], [4.89, 4.538, 14.255], [5.292, 5.45, 6.052], [2.692, 6.386, 6.403], [2.593, 0.884, 9.591], [8.342, 5.941, 9.012], [5.808, 6.467, 11.774], [9.467, 5.456, 10.07], [0.071, 2.704, 6.745], [8.96, 0.892, 5.768], [2.024, 4.266, 9.972], [5.47, 9.327, 14.629], [9.71, 0.442, 14.97], [10.274, 10.369, 10.575], [9.948, 10.167, 6.236], [8.339, 5.241, 7.571], [8.464, 3.611, 5.553], [7.773, 1.367, 9.112], [9.158, 0.823, 9.796], [5.272, 9.721, 13.109], [4.176, 1.954, 13.888], [4.161, 2.634, 6.738], [5.199, 0.071, 7.886], [8.218, 5.172, 5.952], [0.951, 0.298, 6.233], [2.693, 2.35, 6.066], [10.4, 7.28, 5.953], [2.547, 5.174, 7.496], [3.906, 0.121, 8.865], [10.081, 8.828, 10.052], [8.208, 7.57, 8.853], [5.4, 6.366, 7.419], [3.919, 6.022, 5.369], [6.625, 0.3, 8.594], [1.715, 1.569, 8.395], [3.331, 1.564, 10.826], [4.995, 1.237, 6.76], [9.597, 8.398, 8.584], [3.162, 4.442, 8.824], [3.12, 7.67, 7.297], [1.366, 6.71, 5.552], [7.072, 2.856, 11.842], [2.665, 6.254, 19.367], [1.711, 9.683, 23.627], [1.712, 6.186, 23.631], [0.055, 4.432, 17.97], [3.756, 4.53, 19.515], [1.709, 2.683, 23.627], [4.017, 7.414, 16.183], [10.464, 6.171, 19.948], [3.89, 0.919, 19.551], [2.707, 8.125, 17.697], [5.312, 5.774, 16.463], [5.205, 6.346, 19.986], [7.398, 5.202, 14.994], [4.116, 4.436, 21.618], [7.937, 6.134, 19.812], [9.366, 4.441, 21.616], [2.862, 7.934, 23.203], [5.222, 9.707, 19.862], [0.144, 7.877, 18.006], [9.369, 7.933, 21.618], [2.686, 9.637, 19.779], [2.858, 0.934, 23.2], [6.637, 0.936, 21.814], [1.29, 6.131, 17.666], [0.276, 9.684, 22.098], [5.527, 6.185, 22.102], [3.864, 7.987, 19.522], [9.152, 7.9, 19.454], [9.362, 0.94, 21.615], [1.391, 4.436, 21.813], [9.402, 9.688, 23.566], [9.4, 2.688, 23.567], [0.307, 4.044, 11.875], [9.404, 6.185, 23.573], [8.063, 9.747, 19.573], [10.357, 0.859, 17.698], [1.325, 9.591, 18.255], [9.201, 4.528, 19.519], [6.641, 4.437, 21.812], [2.455, 0.954, 18.058], [0.042, 2.622, 19.862], [5.157, 7.853, 17.876], [4.112, 0.935, 21.617], [6.963, 6.185, 23.63], [4.153, 9.686, 23.575], [5.657, 7.71, 14.794], [6.419, 2.642, 18.269], [8.108, 0.936, 23.199], [0.026, 9.761, 19.872], [4.153, 6.183, 23.571], [8.112, 7.934, 23.201], [1.396, 7.935, 21.811], [2.858, 4.433, 23.201], [6.96, 2.687, 23.628], [6.643, 7.934, 21.813], [5.523, 2.686, 22.101], [6.962, 9.684, 23.628], [9.077, 0.968, 19.409], [7.72, 1.123, 17.672], [5.524, 9.684, 22.102], [8.003, 2.779, 19.583], [7.768, 7.79, 17.907], [0.273, 2.686, 22.098], [2.564, 4.329, 17.772], [8.11, 4.436, 23.201], [1.387, 0.935, 21.811], [1.354, 2.774, 18.232], [0.275, 6.186, 22.102], [2.759, 2.754, 19.753], [6.503, 6.237, 18.357], [4.118, 7.941, 21.62], [4.15, 2.685, 23.57], [6.433, 10.229, 15.574], [7.181, 1.741, 13.0], [0.782, 6.565, 13.969], [2.3, 6.433, 15.83], [9.328, 6.114, 12.736], [10.139, 5.881, 15.852], [7.224, 6.892, 13.307], [6.574, 9.711, 17.952], [4.993, 0.907, 11.931], [3.379, 0.971, 15.975], [1.333, 2.146, 16.035], [5.468, 3.285, 12.021], [5.33, 2.406, 19.988], [4.993, 1.106, 17.767], [7.662, 1.557, 15.173], [5.438, 4.4, 18.473], [8.886, 4.708, 16.102], [9.104, 3.075, 15.659], [8.2, 8.814, 13.619], [0.586, 8.623, 13.902], [9.728, 9.6, 13.605]]}, "structure_after_r2SCAN": {"cell_angstrom": [10.5, 10.5, 29.0], "elements": "O Si O Si O O O Si Si Si Si O O O O O O O Si O O O O O O O O Si Si O O O Si Si Si Si O O O O O Si O Si Si O O Si O O O Si Si Si O O Si O O O O O O O O O O Si Si O O Si O O O O Hf O Hf O Hf O O O O O O O Hf O O O O Hf O Hf Hf Hf Hf Hf O O O O O O O O Hf Hf O O O O O O O O Hf Hf O O Hf O Hf O O Hf O Hf O Hf O O Hf O Hf O Hf Hf O Hf O O O O Y O O O Y Y Y Y O O O O Y O Ge O O O Ge", "tags": "111000110111011110001100110111010010110011110001111000000001000001000001122112111111121221121221221122221211112111222112122222222112112122121122111111111111111111111", "positions_angstrom": [[8.087, 4.041, 11.804], [4.225, 3.4, 12.99], [7.83, 4.791, 17.316], [8.991, 2.382, 6.472], [5.299, 9.043, 7.371], [9.316, 6.219, 5.386], [3.871, 9.404, 15.075], [0.299, 0.919, 15.771], [4.609, 7.704, 7.954], [1.757, 4.589, 11.454], [5.819, 4.64, 15.226], [1.361, -0.001, 10.202], [9.418, 9.768, 7.734], [1.345, 10.182, 15.818], [6.884, 5.589, 9.656], [1.746, 6.109, 11.912], [4.284, 5.196, 9.714], [3.86, 3.095, 8.26], [1.38, 1.75, 6.831], [6.755, 5.609, 5.379], [2.811, 3.814, 12.413], [4.918, 7.633, 9.536], [10.026, 8.776, 5.385], [5.055, 3.831, 6.12], [6.075, 3.153, 15.838], [6.955, 2.131, 10.268], [8.08, 2.36, 7.826], [5.466, 6.21, 10.207], [9.434, 4.922, 11.562], [9.956, 0.168, 12.047], [10.437, 7.407, 7.584], [4.756, 4.525, 14.022], [5.292, 5.45, 6.052], [2.692, 6.386, 6.403], [2.579, 0.877, 9.572], [8.342, 5.941, 9.012], [5.716, 6.447, 11.758], [9.488, 5.414, 10.002], [0.071, 2.704, 6.745], [8.96, 0.892, 5.768], [1.967, 4.207, 9.883], [5.363, 9.342, 14.31], [9.608, 0.488, 14.724], [10.282, 10.386, 10.506], [9.948, 10.167, 6.236], [8.339, 5.241, 7.571], [8.464, 3.611, 5.553], [7.781, 1.363, 9.074], [9.17, 0.837, 9.728], [5.252, 9.665, 12.764], [4.165, 1.904, 13.641], [4.161, 2.634, 6.738], [5.199, 0.071, 7.886], [8.218, 5.172, 5.952], [0.951, 0.298, 6.233], [2.693, 2.35, 6.066], [10.4, 7.28, 5.953], [2.547, 5.174, 7.496], [3.906, 0.121, 8.865], [10.05, 8.828, 10.057], [8.208, 7.57, 8.853], [5.4, 6.366, 7.419], [3.919, 6.022, 5.369], [6.625, 0.3, 8.594], [1.715, 1.569, 8.395], [3.271, 1.604, 10.794], [4.995, 1.237, 6.76], [9.597, 8.398, 8.584], [3.162, 4.442, 8.824], [3.12, 7.67, 7.297], [1.366, 6.71, 5.552], [6.998, 2.906, 11.714], [2.544, 6.313, 18.998], [1.565, 9.726, 23.254], [1.566, 6.228, 23.258], [-0.075, 4.448, 17.613], [3.636, 4.576, 19.15], [1.563, 2.725, 23.254], [3.903, 7.46, 15.862], [10.351, 6.202, 19.55], [3.756, 0.954, 19.194], [2.609, 8.226, 17.346], [5.205, 5.807, 16.161], [5.066, 6.395, 19.623], [7.294, 5.22, 14.708], [3.97, 4.478, 21.245], [7.814, 6.184, 19.469], [9.22, 4.484, 21.244], [2.716, 7.977, 22.83], [5.091, 9.747, 19.499], [0.029, 7.936, 17.65], [9.223, 7.976, 21.245], [2.544, 9.684, 19.449], [2.712, 0.976, 22.827], [6.491, 0.979, 21.441], [1.142, 6.153, 17.373], [0.13, 9.726, 21.725], [5.381, 6.228, 21.729], [3.736, 8.047, 19.163], [9.027, 7.956, 19.078], [9.216, 0.982, 21.242], [1.245, 4.478, 21.44], [9.256, 9.73, 23.193], [9.254, 2.73, 23.194], [0.244, 4.013, 11.827], [9.258, 6.228, 23.2], [7.935, 9.788, 19.214], [10.259, 0.942, 17.356], [1.211, 9.641, 17.902], [9.062, 4.563, 19.157], [6.495, 4.479, 21.439], [2.334, 0.995, 17.725], [-0.09, 2.662, 19.507], [5.042, 7.897, 17.529], [3.966, 0.977, 21.244], [6.817, 6.227, 23.258], [4.007, 9.729, 23.202], [5.602, 7.749, 14.554], [6.287, 2.67, 17.947], [7.962, 0.978, 22.826], [-0.109, 9.813, 19.504], [4.007, 6.225, 23.198], [7.966, 7.977, 22.829], [1.25, 7.977, 21.438], [2.712, 4.475, 22.828], [6.814, 2.73, 23.256], [6.497, 7.976, 21.44], [5.377, 2.729, 21.728], [6.816, 9.726, 23.255], [8.953, 1.009, 19.052], [7.61, 1.158, 17.335], [5.378, 9.727, 21.729], [7.872, 2.821, 19.241], [7.656, 7.83, 17.541], [0.127, 2.728, 21.725], [2.446, 4.368, 17.436], [7.964, 4.478, 22.828], [1.241, 0.977, 21.438], [1.243, 2.81, 17.897], [0.129, 6.229, 21.729], [2.635, 2.8, 19.409], [6.386, 6.288, 18.017], [3.972, 7.983, 21.247], [4.004, 2.727, 23.197], [6.268, 10.272, 15.278], [7.066, 1.74, 12.814], [0.74, 6.595, 13.752], [2.195, 6.453, 15.562], [9.282, 6.147, 12.597], [10.005, 5.938, 15.556], [7.22, 6.969, 13.148], [6.442, 9.74, 17.606], [5.05, 0.874, 11.64], [3.306, 0.992, 15.636], [1.268, 2.224, 15.701], [5.399, 3.324, 11.811], [5.19, 2.445, 19.636], [4.875, 1.136, 17.419], [7.565, 1.56, 14.951], [5.341, 4.437, 18.156], [8.789, 4.728, 15.785], [9.018, 3.103, 15.333], [8.139, 8.905, 13.421], [0.534, 8.643, 13.669], [9.685, 9.639, 13.436]]}, "run_times": ["melt and quench of 2 cells with the learned potential PET-MAD, 64 runs (165 atoms): 2,286 to 6,324 s each on 4 vCPUs (AMD EPYC, Intel Xeon).", "r²SCAN relaxation, 128 runs (165 atoms): 93 to 1,275 s each on 16 vCPUs (AMD EPYC, Intel Xeon).", "HSE06 single point, 4 runs (165 atoms): 415 to 929 s each on 16 vCPUs (AMD EPYC, Intel Xeon)."]}